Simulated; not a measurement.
{"formula": "Ce2SeF4", "space_group": "R-3m", "property": "a calculation that gave no result", "of": {"calculation": "the phonons' Boltzmann equation", "settings": {"functional": "r2SCAN+U", "temperature": 300, "grain": 100}}, "method": {"name": "the phonons' Boltzmann equation, for the crystal as relaxed in r²SCAN+U (U = 1 eV on Ce)", "program": "dft"}, "notes": ["The remaining notes are on the crystal's structure and ground state.", "In our tests on UO₂, CeO₂ and CeF₃, the gap in r²SCAN+U was about 1 to 3 eV too narrow (against the measured gaps in Chen and Kaltsoyannis, J. Phys. Chem. C 126, 11426, 2022; Lukens et al., Chemical Science, 2023; and Itoh et al., Journal of Luminescence, 2009).", "r²SCAN+U can choose the wrong magnetic order, or give one to a crystal that really has none."], "caution": "The crystal's structure or ground state is in some doubt; see the notes after the results.", "structure": {"cell": {"a": 4.152, "c": 23.099}, "sites": [["Ce", "6c", 0, 0, 0.2428], ["Se", "3a", 0, 0, 0], ["F", "6c", 0, 0, 0.1391], ["F", "6c", 0, 0, 0.4317]], "relaxed_in": "r²SCAN+U (U = 1 eV on Ce)", "starting_structure": "a calculated one from the Materials Project"}, "ground_state": {"method": "r²SCAN+U", "program": "dft", "energy_above_hull_meV_per_atom": 0, "magnetic_order": "antiferromagnetic", "kind_of_order_is_decided_in_this_method": false}, "notes_on_the_results": {"notes": ["The conductivity isn't settled, since in 1 of the first 2 pairs of displaced supercells the electrons settled with other magnetic moments than the crystal's at rest.", "The remaining notes are on the crystal's structure and ground state.", "The magnetic order is undecided, since the lowest states are too close to rank with confidence.", "The gap depends on the order: in r²SCAN+U and on the same k-points, another state, with a net moment of 2.0 μB per formula unit, has a gap that is 0.09 eV narrower.", "An order of the f orbitals strains the crystal by up to 0.2%, which is averaged out in the structure that is given."]}, "run_times": {"this_calculation": ["Drawing of randomly displaced supercells: 1 s on 4 vCPUs (AMD EPYC).", "r²SCAN+U single point, with its SCF unconverged (35 atoms, 8 k-points, spin-polarised): 3.6 min on 16 vCPUs (AMD EPYC).", "r²SCAN+U single point, 2 runs (35 atoms, 8 k-points, spin-polarised): 3.2 to 66 min each on 16 vCPUs (AMD EPYC).", "r²SCAN+U single point, 2 runs (21 atoms, 18 k-points, spin-polarised): 15 to 19 min each on 4 vCPUs (AMD EPYC).", "Together these used 22 vCPU-hours."]}}